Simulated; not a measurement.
{"formula": "Gd3CCl3", "space_group": "I4_132", "property": "Bader charges", "method": {"name": "r²SCAN, with Bader's analysis of the density", "program": "our DFT code", "known_error": "In our tests on over 100 crystals, our DFT code's and VASP's mean charges of an element differed by 0.01 e in the median, and by about 0.3 e at most, in perchlorates, where our DFT code's match a calculation with all the electrons."}, "notes": ["A Bader charge is not an oxidation state: in a salt it's usually smaller, and in an alloy it also counts how the atoms share the space.", "Our own script averages the atoms' charges, and gives any maximum of the density on a bond between two like atoms of a non-metal or metalloid to those atoms.", "Electrons between the atoms, as in an electride, count as an atom's unless the density has a maximum there.", "The remaining notes are on the crystal's structure and ground state.", "Without a U, r²SCAN can turn an insulating oxide or halide with moments into a metal.", "r²SCAN can choose the wrong magnetic order in a metal."], "caution": "The crystal's structure or ground state is in some doubt; see the notes after the results.", "structure": {"cell": {"a": 10.79}, "sites": [["Gd", "24g", 0.125, 0.1073, 0.3573], ["C", "8a", 0.125, 0.125, 0.125], ["Cl", "24h", 0.125, 0.3823, 0.8677]], "relaxed_in": "r²SCAN", "starting_structure": "a measured one from the Crystallography Open Database"}, "values": {"mean_charges_e": {"Gd": 1.58, "C": -2.27, "Cl": -0.82}, "mean_basin_volumes_Å3": {"Gd": 17.8, "C": 19.6, "Cl": 27.9}}, "ground_state": {"method": "r²SCAN", "program": "our DFT code", "energy_above_hull_meV_per_atom": 0, "magnetic_order": "ferrimagnetic"}, "notes_on_the_results": {"notes": ["The remaining notes are on the crystal's structure and ground state.", "Learned potentials relaxed some other structures of this formula and put them higher, and DFT didn't calculate them, so one may still be lower.", "Its opposed Gd moments are equal, as in an antiferromagnet, and it counts as ferrimagnetic only because the cell that was calculated lacks the symmetry that relates their sites in the structure that is given.", "In its magnetic order, a distortion shifts atoms by up to 0.03 Å, which is averaged out in the structure that is given."]}, "run_times": {"this_property": ["Our DFT code, r²SCAN single point with Bader charges (28 atoms, 175 k-points, spin-polarised): 4.6 min on 16 vCPUs (AMD EPYC)."]}}